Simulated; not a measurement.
{"formula": "SnNS", "space_group": "P2_1/c", "property": "Seebeck coefficient against doping and temperature", "of": {"carriers": "holes"}, "method": {"name": "Boltzmann equation at a constant relaxation time, on r²SCAN's bands with spin–orbit coupling and without rVV10", "program": "The DFT code and BoltzTraP2 26.3.1", "known_error": "In our only tests with gaps over 1 eV in r²SCAN, on three oxides and TiCoSb, whose gaps reach 2.2 eV, it fell short of all 14 measured coefficients, typically by a third. Our checks add no k-points between the lines that a note describes, so a value can occasionally be off by several times what they show, above all where many bands cross near an edge, as in a supercell."}, "notes": ["Each mass is that of one parabolic band with as many holes and the same conductivity or Seebeck coefficient.", "While one sign of carrier conducts, the coefficient depends on how the relaxation time changes with energy, and not on its length. The second set of values has scattering in proportion to the density of states, which in doped crystals missed measurements by more, nearly always falling short, and sometimes had the wrong sign.", "The highest power factor is sought among the dopings of 10¹⁷ to 10²¹ per cm³ that give the coefficient the carriers' own sign, and leave the Fermi level within 0.5 eV of the gap.", "Doping only moves the Fermi level in the static crystal's bands, which is crude at 10²¹ per cm³. Phonon drag and polarons are left out, and whether the crystal can be so doped or so heated isn't calculated.", "The remaining notes are on the crystal's structure and ground state.", "The gap in r²SCAN+rVV10 is typically 20 to 30% too narrow, by our tests."], "caution": "Some of these results are doubtful; see the notes after them.", "values": {"net_doping_per_cm3": [1e+18, 1e+19, 1e+20, 1e+21], "seebeck_coefficient_microvolt_per_K": {"300 K": [531, 336, 155, 43], "600 K": [623, 426, 233, 83], "900 K": [681, 483, 289, 121]}, "seebeck_coefficient_with_scattering_by_density_of_states_microvolt_per_K": {"300 K": [448, 256, 106, 11], "600 K": [554, 357, 169, 25], "900 K": [611, 413, 219, 53]}, "seebeck_coefficient_by_axis_microvolt_per_K": {"best conducting": {"300 K": [524, 329, 151, 50], "600 K": [618, 420, 228, 89], "900 K": [675, 477, 283, 126]}, "second": {"300 K": [542, 346, 160, 37], "600 K": [630, 432, 239, 77], "900 K": [688, 490, 295, 115]}, "third": {"300 K": [456, 262, null, null], "600 K": [null, null, null, null], "900 K": [null, null, null, null]}}, "conductivity_over_relaxation_time_1e18_per_ohm_m_s": {"300 K": [0.1, 1.0, 9.8, 59], "600 K": [0.084, 0.84, 8.0, 55], "900 K": [0.067, 0.67, 6.4, 48]}, "conductivity_over_relaxation_time_by_axis_1e18_per_ohm_m_s": {"best conducting": {"300 K": [0.17, 1.6, 15, 90], "600 K": [0.13, 1.3, 12, 84], "900 K": [0.1, 1.0, 9.6, 74]}, "second": {"300 K": [0.14, 1.4, 14, 87], "600 K": [0.12, 1.2, 12, 80], "900 K": [0.099, 0.98, 9.6, 69]}, "third": {"300 K": [0.0025, 0.023, 0.14, null], "600 K": [null, null, null, null], "900 K": [null, null, null, null]}}, "undoped_seebeck_coefficient_microvolt_per_K": {"900 K": -53}, "undoped_seebeck_coefficient_with_scattering_by_density_of_states_microvolt_per_K": {"900 K": -161}, "undoped_seebeck_coefficient_by_axis_microvolt_per_K": {"best conducting": {"900 K": -85}, "second": {"900 K": -20}, "third": {"900 K": null}}, "undoped_conductivity_over_relaxation_time_1e18_per_ohm_m_s": {"900 K": 0.00096}, "undoped_conductivity_over_relaxation_time_by_axis_1e18_per_ohm_m_s": {"best conducting": {"900 K": 0.0015}, "second": {"900 K": 0.0014}, "third": {"900 K": null}}, "undoped_carriers_of_each_sign_per_cm3": {"900 K": 6800000000000000.0}, "fermi_level_below_the_valence_band_top_eV": {"300 K": [-0.09, -0.02, 0.05, 0.22], "600 K": [-0.24, -0.12, 0.01, 0.2], "900 K": [-0.43, -0.25, -0.06, 0.17]}, "conductivity_mass_in_electron_masses": {"300 K": [0.28, 0.28, 0.29, 0.48], "600 K": [0.34, 0.34, 0.35, 0.51], "900 K": [0.42, 0.42, 0.44, 0.58]}, "seebeck_mass_in_electron_masses": {"300 K": [1.3, 1.4, 1.4, 1.4], "600 K": [1.4, 1.4, 1.4, 1.4], "900 K": [1.4, 1.4, 1.4, 1.5]}, "highest_power_factor_over_relaxation_time_1e10_W_per_m_K2_s": {"300 K": 23, "600 K": 50, "900 K": 76}, "doping_at_that_power_factor_per_cm3": {"300 K": 1e+20, "600 K": 3e+20, "900 K": 5e+20}, "seebeck_coefficient_at_that_power_factor_microvolt_per_K": {"300 K": 155, "600 K": 160, "900 K": 165}, "gap_of_these_bands_eV": 1.62}, "structure": {"cell": {"a": 9.331, "b": 4.037, "c": 8.149, "beta": 102.59}, "sites": [["Sn", "4e", 0.1607, 0.2479, 0.1648], ["N", "4e", 0.514, 0.0841, 0.0539], ["S", "4e", 0.1194, 0.7498, 0.4046]], "relaxed_in": "r²SCAN+rVV10", "starting_structure": "a calculated one from the Alexandria database"}, "ground_state": {"method": "r²SCAN+rVV10", "program": "dft", "energy_above_hull_meV_per_atom": 65, "magnetic_order": "none"}, "notes_on_the_results": {"notes": ["The bands have a gap of 1.62 eV, against a gap of 1.66 eV without spin–orbit coupling.", "Within 0.3 eV of their top, the valence bands have maxima at a point near k = (0.21, 0, 0.23) (2 valleys) and at a point near k = (0.5, 0.39, 0) (2 valleys, 0.04 eV lower). Here k is in the reciprocal axes of the conventional cell. Valleys with a barrier of under 15 meV between them count as one. Where two bands cross, the interpolation can make the crossing look like a valley.", "The sums count the calculated bands' states within 1.2 eV of the band edges, with BoltzTraP2's limit on the Fermi function's argument (fd._FD_XMAX) set to 60. For the second set, our script finds the mean squared velocity at each energy in bins of 0.005 meV, on up to eight randomly shifted k-meshes.", "BoltzTraP2 interpolated the bands from 2,218 k-points that symmetry leaves distinct, and misses further points near the edges by about 1 meV. The crystal's lattice planes lie up to 9.1 Å apart, so each k-point near a band edge was put on a line of 16 across the zone, at right angles to those planes. As a check, the sums were repeated with lines of half as many, and with a Fourier series that is smoother from one line to the next, each time with other random shifts. That changes the given tables of Seebeck coefficients and conductivities by 5% or less, with a coefficient's size taken as at least 86 μV/K and at most 500. Any that it changes by over 5%, or doesn't give, is null, as is an axis's coefficient wherever its conductivity is. So is any mass or power factor that rests on one, or itself changes by over 10%, or whose best doping isn't settled.", "The undoped values hang on the gap, and the coefficient above all on the assumption that electrons and holes have the same relaxation time. At 900 K they hold only for a perfect crystal, since a real one's defects can outnumber so few carriers. At 300 and 600 K so few carriers cross the gap that they aren't given.", "The values without an axis are for grains of all orientations side by side. In so low a symmetry the axes are the conductivity's principal ones, which are found anew at each doping and temperature. It can conduct under 5% as well along the third as it does at best, so the coefficient there is of little use."]}, "run_times": {"this_property": ["r²SCAN single point, 2 runs (12 atoms): 11 s (36 k-points) and 16 s (120 k-points) on 4 vCPUs (AMD EPYC).", "r²SCAN single point with band energies (12 atoms, 36 k-points, bands at 94 k-points): 16 s on 16 vCPUs (AMD EPYC).", "r²SCAN single point with band energies, 3 runs (12 atoms, 36 k-points): from 13 s (bands at 11 k-points) to 17 s (bands at 33 k-points) on 4 vCPUs (AMD EPYC), summing to 45 s.", "r²SCAN+SOC single point with band energies, 4 runs (12 atoms, 36 k-points): from 9 s (bands at 39 k-points) to 2.1 min (bands at 226 k-points) on 16 vCPUs, summing to 3.2 min.", "r²SCAN+SOC single point with band energies, 6 runs (12 atoms, 36 k-points): from 47 s (bands at 241 k-points) to 4.8 min (bands at 242 k-points) on 16 vCPUs (Intel Xeon), summing to 13 min.", "BoltzTraP2, band interpolation and Boltzmann transport, 3 runs (12 atoms, 11 bands): from 64 s (1,429 irreducible k-points) to 1.8 min (2,218 irreducible k-points) on 4 vCPUs (AMD EPYC), summing to 4.0 min.", "BoltzTraP2, band interpolation and search for valleys (12 atoms, 11 bands, 773 irreducible k-points): 20 s on 4 vCPUs (AMD EPYC).", "Together these used 4.8 vCPU-hours."]}}